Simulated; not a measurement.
{"formula": "C2H7N7O3", "space_group": "Fdd2", "property": "Bader charges", "method": {"name": "r²SCAN+rVV10, with Bader's analysis of the density", "program": "our DFT code", "known_error": "In our tests on over 100 crystals, our DFT code's and VASP's mean charges of an element differed by 0.01 e in the median, and by about 0.3 e at most, in perchlorates, where our DFT code's match a calculation with all the electrons."}, "notes": ["Sites are numbered by element in the order of the structure's list, and are given only where an element's atoms differ by 0.05 e or more.", "A Bader charge is not an oxidation state: in a salt it's usually smaller, and in an alloy it also counts how the atoms share the space.", "Our own script averages the atoms' charges, and gives any maximum of the density on a bond between two like atoms of a non-metal or metalloid to those atoms.", "The remaining notes are on the crystal's structure and ground state.", "In a crystal of molecules, the gap in r²SCAN+rVV10 was typically 35 to 45% narrower than by G₀W₀ in our tests."], "structure": {"cell": {"a": 17.948, "b": 30.478, "c": 5.434}, "sites": [["C", "16b", 0.0924, 0.1587, 0], ["C", "16b", 0.1168, 0.2389, 0.0491], ["H", "16b", 0.0601, 0.14, 0.8675], ["H", "16b", 0.0544, 0.3331, 1.0003], ["H", "16b", 0.0692, 0.1553, 0.1846], ["H", "16b", 0.0774, 0.4596, 0.5804], ["H", "16b", 0.0742, 0.0175, 0.0714], ["H", "16b", 0.0999, 0.3976, 0.2497], ["H", "16b", 0.1114, 0.0807, 0.6156], ["O", "16b", 0.0159, 0.1152, 0.5084], ["O", "16b", 0.0326, 0.0511, 0.3448], ["O", "16b", 0.0614, 0.4085, 0.7317], ["N", "16b", 0.0043, 0.4142, 0.8609], ["N", "16b", 0.046, 0.2186, 0.7371], ["N", "16b", 0.0477, 0.2602, 0.7331], ["N", "16b", 0.0888, 0.2043, 0.9271], ["N", "16b", 0.091, 0.2739, 0.9246], ["N", "16b", 0.0901, 0.4887, 0.4934], ["N", "16b", 0.1038, 0.3165, 0.9913]], "relaxed_in": "r²SCAN+rVV10", "starting_structure": "a measured one from the Crystallography Open Database"}, "values": {"mean_charges_e": {"C": 1.03, "H": 0.33, "O": -0.58, "N": -0.38}, "charges_of_unlike_sites_e": {"C1": 0.3, "C2": 1.76, "H1": 0.13, "H2": 0.47, "H3": 0.1, "H4": 0.54, "H5": 0.52, "H6": 0.09, "H7": 0.47, "N1": 0.88, "N2": -0.03, "N3": -0.05, "N4": -0.88, "N5": -0.5, "N6": -1.34, "N7": -0.7}, "mean_basin_volumes_Å3": {"C": 7.2, "H": 4.1, "O": 16.3, "N": 12.1}}, "ground_state": {"method": "r²SCAN+rVV10", "program": "our DFT code", "energy_above_hull_meV_per_atom": 459, "magnetic_order": "none"}, "notes_on_the_results": {"notes": ["The basins leave out 5% of the cell, where the density is under 0.001 electrons per bohr³."]}, "run_times": {"this_property": ["Our DFT code, r²SCAN+rVV10 single point with Bader charges (76 atoms, 81 k-points): 41 s on 16 vCPUs (AMD EPYC)."]}}